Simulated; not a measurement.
{"formula": "Ta2GaC", "space_group": "P6_3/mmc", "property": "phonon-limited electrical resistivity", "method": {"name": "Harmonic phonons and their coupling to the electrons by linear response in r²SCAN, without spin–orbit coupling, and then the Boltzmann equation, whose result our own script scales to the converged plasma energy", "program": "dft", "known_error": "In our tests it gave 0.35 to 1.6 times the measured resistivities of 37 compounds, and typically 0.85 times."}, "notes": ["The mesh of phonons stands for a supercell 12 Å wide. The electrons' smearing of 0.4 eV, with which the phonons were calculated, can hide a weak charge-density wave. For the sums over the Fermi surface, the phonons and their coupling were interpolated onto a much denser mesh.", "The resistivity that is given without an axis is the inverse of the conductivity's mean over directions, the mean free path is a mean too, and the plasma energy a root mean square.", "Spin–orbit coupling is left out, which may matter with Ta.", "In our tests on 20 superconductors, λ in r²SCAN was typically 1.5 times the value inferred from experiment."], "caution": "Some of these results are doubtful; see the notes after them.", "values": {"resistivity_300K_microohm_cm": 19, "resistivity_by_axis_300K_microohm_cm": {"a": 15, "c": 53}, "resistivity_rise_300K_percent_per_K": 0.39, "resistivity_77K_microohm_cm": 2.9, "resistivity_of_8nm_wire_along_best_of_three_axes_300K_microohm_cm": 25, "current_weighted_mean_free_path_300K_nm": 7.3, "drude_lifetime_300K_fs": 10, "electronic_thermal_conductivity_by_wiedemann_franz_300K_W_per_m_K": 38, "plasma_energy_eV": 5.0, "plasma_energy_by_axis_eV": {"a": 5.8, "c": 3.0}, "root_mean_square_fermi_speed_1e6_m_per_s": 0.59, "states_of_both_spins_at_fermi_level_per_eV_per_atom": 0.39, "electron_phonon_coupling_lambda": 0.44, "transport_electron_phonon_coupling": 0.46, "phonon_energy_below_which_half_of_the_transport_coupling_lies_meV": 17, "phonon_energy_below_which_half_of_the_resistivity_at_77K_lies_meV": 15}, "structure": {"cell": {"a": 3.105, "c": 13.572}, "sites": [["Ta", "4f", "1/3", "2/3", 0.5909], ["Ga", "2c", "1/3", "2/3", 0.25], ["C", "2a", 0, 0, 0]], "relaxed_in": "r²SCAN", "starting_structure": "a calculated one from the Materials Project"}, "ground_state": {"method": "r²SCAN", "program": "dft", "energy_above_hull_meV_per_atom": 0, "magnetic_order": "none"}, "notes_on_the_results": {"notes": ["In μΩ cm, the resistivity is 1207 times the transport coupling, λ_tr, over the square of the plasma energy in eV, times 0.90 for how fully 300 K excites the phonons, and times 0.98 for the rest: the current favours the states that scatter least, and the bands change within kT of the Fermi level. The rise with temperature and the value at 77 K are by Ziman's formula, which at 77 K lay 10 to 80% above the full Boltzmann equation in our tests.", "The wire is a square one along a, the best of three directions at right angles, whose walls scatter every electron diffusely. Wires in other directions may differ: in our two tests on cubic metals, they gave up to 7% more in NiAl, and about twice as much in ReO₃.", "The mean free path isn't scaled to the converged plasma energy, and its convergence with the mesh for the Fermi surface wasn't checked. With an eighth of the points on the mesh for the Fermi surface, the resistivity comes out within 1%, and the wire's differs by 4%. The full mesh's density of states is within 3% of the converged one. The phonons' own mesh wasn't refined. At q = (0, 0, 0.5) and q = (0.5, 0, 0.5) in the reciprocal axes of the cell that is given, where a distortion would double the primitive cell, the phonons are merely interpolated, so an instability there could be missed."]}, "run_times": {"this_property": ["r²SCAN single point, 2 runs (8 atoms): 6 s (128 k-points) and 11 s (1,024 k-points) on 4 vCPUs (AMD EPYC).", "r²SCAN relaxation (8 atoms, 432 k-points, 3 steps): 11 s on 4 vCPUs (AMD EPYC).", "r²SCAN DFPT electron–phonon coupling with its ground state, Boltzmann resistivity and Eliashberg equations (8 atoms, 432 k-points, 16-point q-mesh, 8,192-point fine k- and q-mesh): 32 min on 60 vCPUs (Intel Xeon).", "Together these used 33 vCPU-hours."]}}